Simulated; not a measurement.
{"formula": "CsDyZnTe3", "space_group": "Cmcm", "property": "relaxed structure and ground state", "method": {"name": "PBE0", "program": "our DFT code", "in_general": "The crystal is relaxed with density functional theory in our DFT code, a plane-wave PAW code, using PBE0, a hybrid functional with a quarter of exact exchange, with spin. DFT starts from a learned potential's guess (PET-MAD or PET-OMat) where that lies near the starting structure, and from the starting structure too where the guess goes far. A few collinear magnetic orders are tried wherever a moment survives, and the relaxation keeps the starting symmetry unless such an order lowers it. All this is at 0 K, for perfectly ordered crystals, without zero-point energy, spin–orbit coupling, a Hubbard U or long-range dispersion forces. Here r²SCAN relaxes each crystal first and searches its magnetic orders. PBE0 then relaxes it again on a coarser k-mesh, and its energy is corrected to the usual mesh by the change that r²SCAN shows between the two. In HSE06, where we tested it, that leaves an error of about 2 meV per atom in an insulator, and up to 20 in a metal. Where both functionals give a crystal no moments and a gap of over 0.15 eV, and r²SCAN shows that the coarser mesh displaces its structure, that is corrected in the same way.", "caveats": ["PBE0 is meant for wide gaps. In our tests, those that it put under 5 eV were 0.5 eV too wide on average, though ZnO's and AgCl's were a little too narrow.", "Holding 4f in the core can leave false steps in formation energy against La and Lu, which keep it in the valence. We haven't measured them in PBE0. A frozen 4f shell overstates the lanthanides' contraction. In our r²SCAN tests against measured cells, insulators' volumes were typically 2% too large with Pr or Nd and 1 to 2% too small with Dy to Tm, against 0.5% too large with Y, La or Lu.", "Spin–orbit coupling, which is left out, may narrow this gap. In our tests on 257 tellurides, pooled over methods from PBE and r²SCAN to hybrids and G₀W₀, it took 0.2 eV off the gap in the median, and up to 0.6.", "Our PAW files hold the 4f electrons of Dy in the core, as those of a trivalent ion, so its 4f moments and levels are left out unless a method treats that shell by name."]}, "notes": ["Dy is calculated as trivalent, with its 4f electrons held in the core, so their moment and levels are left out. Its PAW file is pslibrary's, regenerated by Quantum ESPRESSO 7.5's atomic code with an added f projector that was set by agreement with VASP.", "Holding 4f in the core can leave false steps in formation energy against La and Lu, which keep it in the valence. We haven't measured them in PBE0. A frozen 4f shell overstates the lanthanides' contraction. In our r²SCAN tests against measured cells, insulators' volumes were typically 2% too large with Pr or Nd and 1 to 2% too small with Dy to Tm, against 0.5% too large with Y, La or Lu."], "structure": {"cell": {"a": 4.423, "b": 17.196, "c": 11.693}, "sites": [["Cs", "4c", 0, 0.2531, 0.25], ["Dy", "4a", 0, 0, 0], ["Zn", "4c", 0, 0.5359, 0.25], ["Te", "4c", 0, 0.9404, 0.25], ["Te", "8f", 0, 0.3818, 0.559]], "relaxed_in": "PBE0", "starting_structure": "a measured one from the Crystallography Open Database", "before_relaxation": {"space_group": "Cmcm", "cell": {"a": 4.384, "b": 16.709, "c": 11.619}, "sites": [["Cs", "4c", 0, 0.2558, 0.25], ["Dy", "4a", 0, 0, 0], ["Zn", "4c", 0, 0.5395, 0.25], ["Te", "4c", 0, 0.9411, 0.25], ["Te", "8f", 0, 0.3773, 0.5566]]}}, "values": {"volume_Å3_per_atom": 37.06, "density_g_per_cm3": 5.55, "band_gap_eV": 2.8, "least_direct_gap_eV": 2.8, "magnetic_order_without_4f_moments": "none"}, "measured": ["Measured at 153 K: a = 4.384 Å, b = 16.709 Å and c = 11.619 Å (Yao et al., Inorganic Chemistry, 2004; COD 4312033). The relaxed volume is 4.5% larger. In the measured cell, the relaxed fractional coordinates put every atom within 0.08 Å of its measured place."], "notes_on_the_results": {"notes": ["Relaxed CsDyZnTe₃: space group Cmcm, 12 atoms in the primitive cell, 37.06 Å³ per atom, 5.55 g/cm³", "Neighbours: Cs has 8 Te (6 at 3.91 and 2 at 4.24 Å). Dy has 6 Te (4 at 3.08 and 2 at 3.10 Å) [DyTe₆ octahedron]. Zn has 4 Te (2 at 2.64 and 2 at 2.75 Å) [ZnTe₄ tetrahedron, angles 107 to 115°]. Te1 has 2 Zn at 2.75 Å (107° apart), 2 Dy at 3.10 Å and 2 Cs at 3.91 Å. Te2 has 1 Zn at 2.64 Å, 2 Dy at 3.08 Å and 3 Cs (2 at 3.91 and 1 at 4.24 Å). The shortest Dy–Zn distance is 3.72 Å.", "Formation energy: −1.318 eV per atom, from bcc Cs (space group Im-3m), hcp Dy (space group P6_3/mmc, with weak antiferromagnetic 5d moments in PBE0), hcp Zn (space group P6_3/mmc) and trigonal Te (space group P3_121).", "Magnetism: no moments. Dy's 4f moment is left out, since its 4f electrons are held in the core.", "r²SCAN had relaxed the crystal to 36.77 Å³ per atom.", "Band gap (PBE0): 2.80 eV, direct, at Γ. Spin–orbit coupling, which is left out, may narrow this gap. In our tests on 257 tellurides, pooled over methods from PBE and r²SCAN to hybrids and G₀W₀, it took 0.2 eV off the gap in the median, and up to 0.6. On this structure r²SCAN's gap is 1.78 eV, and direct. PBE0 is meant for wide gaps. In our tests, those that it put under 5 eV were 0.5 eV too wide on average, though ZnO's and AgCl's were a little too narrow."]}, "run_times": {"this_calculation": ["Our DFT code, r²SCAN single point, 3 runs (12 atoms): from 14 s (20 k-points) to 28 s (120 k-points) on 4 vCPUs, summing to 57 s.", "Our DFT code, r²SCAN relaxation (12 atoms, 24 k-points, 6 steps): 16 s on 4 vCPUs (AMD EPYC).", "Our DFT code, r²SCAN relaxation (12 atoms, 120 k-points, 3 steps): 11 s on 16 vCPUs (Intel Xeon).", "Our DFT code, PBE0 relaxation (12 atoms, 20 k-points, 6 steps): 9.4 min on 16 vCPUs (AMD EPYC).", "Our DFT code, r²SCAN single point with band energies (12 atoms, 24 k-points, bands at 48 k-points): 10 s on 16 vCPUs (Intel Xeon).", "Our DFT code, r²SCAN single point with band energies (12 atoms, 24 k-points, bands at 4 k-points): 20 s on 4 vCPUs (Intel Xeon).", "Our DFT code, PBE0 single point with band energies (12 atoms, 24 k-points, bands at 1 k-point): 2.1 min on 16 vCPUs (Intel Xeon).", "Together these used 3.3 vCPU-hours."]}}